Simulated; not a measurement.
{"formula": "Mn4Nb2O9", "space_group": "P-3c1", "property": "a calculation that gave no result", "of": {"calculation": "magnetocrystalline anisotropy", "settings": {"functional": "r2SCAN", "self-consistent": false}}, "method": {"name": "magnetocrystalline anisotropy, for the crystal as relaxed in r²SCAN+U (U = 1.7 eV on Mn)", "program": "dft"}, "notes": ["The remaining notes are on the crystal's structure and ground state.", "In our tests on oxides of divalent Mn or Ni, the gap in r²SCAN with a U was mostly too narrow, by up to 1.8 eV.", "r²SCAN+U can choose the wrong magnetic order, or give one to a crystal that really has none."], "structure": {"cell": {"a": 5.321, "c": 14.316}, "sites": [["Mn", "4d", "1/3", "2/3", 0.0182], ["Mn", "4d", "1/3", "2/3", 0.3022], ["Nb", "4c", 0, 0, 0.1423], ["O", "6f", 0.2782, 0, 0.25], ["O", "12g", 0.0271, 0.336, 0.9142]], "relaxed_in": "r²SCAN+U (U = 1.7 eV on Mn)", "starting_structure": "a measured one from the Crystallography Open Database"}, "ground_state": {"method": "r²SCAN+U", "program": "dft", "energy_above_hull_meV_per_atom": 0, "magnetic_order": "antiferromagnetic"}, "notes_on_the_results": {"notes": ["The anisotropy is not settled, since the spins' response to spin–orbit coupling comes out unstable. An unstable response may be the method's fault, or the calculated collinear order may be no minimum."]}, "run_times": {"this_calculation": ["r²SCAN single point with force-theorem magnetic anisotropy, stopped by an error, 3 runs (30 atoms, 36 k-points, spin-polarised): 57 to 70 s each on 16 vCPUs (AMD EPYC), summing to 3.2 min."]}}